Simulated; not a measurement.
{"formula": "C15H12N2O2S", "space_group": "P2_1", "property": "band gap", "method": {"name": "HSE06, without phonons or spin–orbit coupling, but for the values that name the coupling", "program": "dft", "known_error": ""}, "notes": ["HSE06's band edges were sought on its k-mesh, at points where the ground state's bands lie at or near their edges, and where its own levels pointed to a narrower gap. So a place that symmetry doesn't fix is usually taken from those bands, and is only rough.", "Coordinates of k are in the reciprocal axes of the conventional cell."], "structure": {"cell": {"a": 9.818, "b": 6.312, "c": 10.353, "beta": 98.63}, "sites": [["C", "2a", 0.0217, 0, 0.1114], ["C", "2a", 0.0439, 0.7936, 0.763], ["C", "2a", 0.0576, 0.1785, 0.1896], ["C", "2a", 0.0922, 0.796, 0.4283], ["C", "2a", 0.1138, 0.4358, 0.9181], ["C", "2a", 0.1817, 0.7312, 0.7919], ["C", "2a", 0.2156, 0.5525, 0.8694], ["C", "2a", 0.2648, 0.5367, 0.4136], ["C", "2a", 0.29, 0.8466, 0.7401], ["C", "2a", 0.3104, 0.6411, 0.3091], ["C", "2a", 0.323, 0.3427, 0.4575], ["C", "2a", 0.4132, 0.549, 0.2485], ["C", "2a", 0.4243, 0.2517, 0.3959], ["C", "2a", 0.4578, 0.6012, 0.8617], ["C", "2a", 0.4684, 0.3548, 0.2907], ["H", "2a", 0.0108, 0.8209, 0.4871], ["H", "2a", 0.0195, 0.9325, 0.7026], ["H", "2a", 0.0465, 0.7725, 0.3264], ["H", "2a", 0.1011, 0.9096, 0.0735], ["H", "2a", 0.1427, 0.2985, 0.9785], ["H", "2a", 0.1647, 0.2254, 0.2121], ["H", "2a", 0.1602, 0.9339, 0.4361], ["H", "2a", 0.2695, 0.7938, 0.2751], ["H", "2a", 0.2883, 0.2643, 0.5397], ["H", "2a", 0.3758, 0.3728, 0.9642], ["H", "2a", 0.45, 0.6305, 0.1683], ["H", "2a", 0.4688, 0.1005, 0.4294], ["O", "2a", 0.1646, 0.6107, 0.4788], ["O", "2a", 0.2714, 1.0054, 0.6735], ["N", "2a", 0.3519, 0.4967, 0.9012], ["N", "2a", 0.4244, 0.7593, 0.771], ["S", "2a", 0.3798, 0.0393, 0.0737]], "relaxed_in": "r²SCAN+rVV10", "starting_structure": "a measured one from the Crystallography Open Database"}, "values": {"band_gap_eV": 3.7, "gap_type": "indirect", "valence_top_at": "zone-boundary point k = (0.5, 0, 0)", "conduction_bottom_at": "near k = (0, 0.42, 0)", "least_direct_gap_eV": 3.76, "least_direct_gap_at": "near k = (0, 0.33, 0)", "band_gap_with_spin_orbit_eV": 3.7}, "ground_state": {"method": "r²SCAN+rVV10", "program": "dft", "energy_above_hull_meV_per_atom": 210, "band_gap_eV": 2.89, "magnetic_order": "none"}, "notes_on_the_results": {"notes": ["Spin–orbit coupling doesn't change the gap in r²SCAN on this structure, and so is taken not to change HSE06's."]}, "run_times": {"this_property": ["HSE06 single point with band energies (64 atoms, 18 k-points, bands at 8 k-points): 65 s on 32 vCPUs (Intel Xeon).", "r²SCAN single point, 2 runs (64 atoms): 11 s (18 k-points) and 46 s (72 k-points) on 16 vCPUs (Intel Xeon).", "r²SCAN single point with band energies, 3 runs (64 atoms, 18 k-points): from 12 s (bands at 8 k-points) to 24 s (bands at 56 k-points) on 16 vCPUs, summing to 51 s.", "r²SCAN+SOC single point with band energies (64 atoms, 18 k-points, with a search for the band edges over many further k-points): 3.3 min on 16 vCPUs (Intel Xeon).", "Together these used 1.9 vCPU-hours.", "Of these, the runs added for a study of the band edges with spin–orbit coupling (methods run: r²SCAN, r²SCAN+SOC) used 81 vCPU-minutes.", "A calculation may also rest on runs that weren't added for it."]}}